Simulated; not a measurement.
{"formula": "CaYSi3", "space_group": "Cmcm", "property": "plasma frequency and Fermi velocity", "method": {"name": "r²SCAN", "program": "The DFT code and BoltzTraP2 26.3.1", "known_error": "In our tests on 28 metals, its plasma frequencies missed the measured ones by 13% in the median and were mostly too high, most of all in the magnets Fe and FeSn, at 1.7 and 2.6 times the measured."}, "notes": ["BoltzTraP2 interpolated the bands from 8970 irreducible k-points. The sums over the Fermi surface are at 300 K, without spin–orbit coupling. The plasma frequency is Drude's, unscreened. All electrons are taken to have one mean free path λ, which isn't calculated. Correlations that make electrons heavier are left out."], "structure": {"cell": {"a": 4.235, "b": 24.919, "c": 3.927}, "sites": [["Ca", "4c", 0, 0.2026, 0.25], ["Y", "4c", 0, 0.9316, 0.25], ["Si", "4c", 0, 0.3286, 0.25], ["Si", "4c", 0, 0.5238, 0.25], ["Si", "4c", 0, 0.617, 0.25]], "relaxed_in": "r²SCAN", "starting_structure": "a calculated one from the Alexandria database"}, "values": {"plasma_frequency_eV": 3.67, "rms_fermi_velocity_1e5_m_per_s": 4.54, "resistivity_times_mean_free_path_1e-16_ohm_m2": 17.8, "lowest_plasma_frequency_eV": 3.11, "highest_plasma_frequency_eV": 4.56, "resistivity_times_mean_free_path_along_best_axis_1e-16_ohm_m2": 12.2, "resistivity_times_mean_free_path_along_worst_axis_1e-16_ohm_m2": 24.5}, "ground_state": {"method": "r²SCAN", "program": "dft", "energy_above_hull_meV_per_atom": 74, "magnetic_order": "none"}, "notes_on_the_results": {"notes": ["The plasma frequency is 4.56 eV along c, 3.15 along b and 3.11 along a, with a root mean square of 3.67. On their own k-mesh, these sums have 0.52 states per eV and atom at the Fermi level.", "The resistivity times λ is 12.2 × 10⁻¹⁶ Ω m² along c, 22.1 along a and 24.5 along b, with a harmonic mean of 17.8."]}, "run_times": {"this_property": ["r²SCAN single point with band energies, 15 runs (10 atoms, 200 k-points): from 7 s (bands at 81 k-points) to 40 s (bands at 2,243 k-points) on 16 vCPUs (AMD EPYC), summing to 4.2 min.", "BoltzTraP2, band interpolation and Boltzmann transport, 4 runs (10 atoms, 5 bands): from 2 s (81 irreducible k-points) to 10 s (1,209 irreducible k-points) on 4 vCPUs (AMD EPYC), summing to 21 s.", "BoltzTraP2, band interpolation and Boltzmann transport, 2 runs (10 atoms, 5 bands): 34 s (3,335 irreducible k-points) and 4.4 min (8,970 irreducible k-points) on 32 vCPUs.", "Together these used 3.8 vCPU-hours."]}}